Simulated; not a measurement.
{"formula": "ZnV2O6", "space_group": "C2/m", "property": "point defect", "of": {"defect": "V on Zn's site"}, "method": {"name": "DD-RSH-CAM supercell at one k-point, with the atoms held where r²SCAN left them after a search in PBEsol, and corrected for its size", "program": "VASP 6.6.1, with our DFT code for the band gap and the permittivities, and pydefect 0.10.1 for the correction", "known_error": "This sort of defect wasn't checked systematically, but donors' levels deeper than 0.1 eV were 0.4 eV from measured ones on average, and anion vacancies' 0.2 eV."}, "notes": ["Charges from +3 to −1 were calculated, in a supercell of 72 atoms whose images lie 9.6 Å apart. There, at one mean-value k-point, away from Γ, VASP relaxed 24 defect structures with PBEsol, and then, with r²SCAN, the best at each charge that the defect held. A relaxation stops, often at its first step in the second functional, once it is predicted to gain under 4 meV more in the first or 8 meV in the second, and that gain is counted. One that runs out of steps may have up to 50 meV left. The size correction (after Kumagai and Oba) uses a static permittivity of 10 to 27 by axis.", "The remaining notes are on the crystal's structure and ground state.", "A measured crystal that otherwise matches it is reported with a distortion to a lower symmetry, which the calculated one lacks.", "In our tests on thirteen oxides of pentavalent V, the gap in r²SCAN was from 13% narrower than the measured one to 30% wider, and more often wider."], "caution": "Some of these results are doubtful; see the notes after them.", "structure": {"cell": {"a": 9.265, "b": 3.477, "c": 6.633, "beta": 110.34}, "sites": [["Zn", "2a", 0, 0, 0], ["V", "4i", 0.1958, 0, 0.6607], ["O", "4i", 0.0379, 0, 0.7276], ["O", "4i", 0.3059, 0, 0.4325], ["O", "4i", 0.3458, 0, 0.8888]], "relaxed_in": "r²SCAN", "starting_structure": "a measured one from the Crystallography Open Database"}, "values": {"stable_charges": null, "transition_levels": null}, "ground_state": {"method": "r²SCAN", "program": "our DFT code", "energy_above_hull_meV_per_atom": 4, "magnetic_order": "none"}, "notes_on_the_results": {"notes": ["VASP then ran DD-RSH-CAM on five of the defect's structures and on the perfect cell, with the atoms held. Those are the states that were stable in r²SCAN or might become so, and the hybrid hasn't tested any other charge. The valence-band top is the perfect cell's highest level, moved by r²SCAN's step from its k-point to the true top, and the gap of 4.9 eV is DD-RSH-CAM's by our DFT code. DD-RSH-CAM's share of exact exchange falls from 100% at short range to 19% at long range, which is the inverse of the crystal's electronic permittivity, and is half way between at 0.3 Å. Where a band edge is made of d levels whose shell isn't full, DD-RSH-CAM's gap can be far too wide: by 1 to 3 eV in the monoxides from MnO to NiO (Liu et al., 2020, J. Phys.: Condens. Matter 32, 015502). In our tests it is 0.7 eV too wide in TiO₂, whose shell is empty, and in LiCoO₂, whose cobalt has no moment, it is 6.5 eV where HSE06 gives 4.2.", "Its levels in DD-RSH-CAM aren't settled, since not every run finished soundly.", "Counting from the valence-band top, the study from r²SCAN's energies, in HSE06's gap of 3.8 eV, has (+3/+2) at 1.67 eV; (+2/+1) at 1.97 eV; (+1/0) at 2.87 eV. That puts (+3/+2) 2.15 eV, (+2/+1) 1.84 eV and (+1/0) 0.95 eV below HSE06's conduction-band bottom.", "These further numbers aren't settled. By DD-RSH-CAM's own states, at +3, +2, +1 and 0, (+3/+2) lies 1.21 eV above the valence-band top, (+2/+1) lies 2.01 eV above the valence-band top and (+1/0) lies 1.91 eV below the conduction-band bottom.", "The remaining notes are on the crystal's structure and ground state.", "The crystal's relaxation began in space group C2 with 9 atoms in the primitive cell, and ended within 0.03 Å of the higher symmetry of space group C2/m."]}, "run_times": {"this_property": ["Our DFT code, r²SCAN DFPT permittivity and Born charges with their ground state (9 atoms, 144 k-points, further k-points of its own for the field's response): 5 s on 16 vCPUs (AMD EPYC).", "Our DFT code, RPA@r²SCAN dielectric matrix at one q-point with its ground state (9 atoms, 9 k-points, 899 empty bands, 150 eV screening cutoff): 9 s on 16 vCPUs (AMD EPYC).", "Our DFT code, DD-RSH-CAM single point (9 atoms, 108 k-points): 38 s on 16 vCPUs (AMD EPYC).", "Our DFT code, DD-RSH-CAM's screened stand-in single point with band energies (9 atoms, 108 k-points, bands at 5 k-points): 72 s on 16 vCPUs (AMD EPYC).", "Our DFT code, r²SCAN single point (9 atoms, 108 k-points): 6 s on 4 vCPUs (AMD EPYC).", "Our DFT code, HSE06 single point with band energies (9 atoms, 108 k-points, bands at 5 k-points): 45 s on 16 vCPUs (AMD EPYC).", "Our DFT code, r²SCAN single point with band energies (9 atoms, 240 k-points, bands at 4 k-points): 20 s on 4 vCPUs (Intel Xeon).", "Our DFT code, r²SCAN DFPT Γ-point phonons, permittivity and Born charges with their ground state (9 atoms, 144 k-points, further k-points of its own for the field's response): 17 s on 16 vCPUs (AMD EPYC).", "pydefect, finite-size charge corrections, 27 runs: 2 to 3 s each on 4 vCPUs, summing to 62 s.", "Its runs, timed or not, include those on the perfect crystal, and the semilocal search for the defect's structures."]}}